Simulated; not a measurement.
{"step": "Ni(CH2CHCH2)(Cp)* → Ni(CH2CCH2)(Cp)* + H*", "covered_by": "CH2CHCH2*, 6 in the cell, or 5.2 a nm²", "abbreviations": {"Cp": "cyclopentadienyl, C5H5"}, "face": "NiSi₂(111)", "about": "Part of a network of reactions for the thermal atomic layer deposition of NiSi2 on itself. The slab was cut from the crystal at rev-vdW-DF2's lattice (a = 5.437 Å), and is 10.9 Å thick, with its lowest 50% of atoms held and Si outermost. In rev-vdW-DF2 it had the lowest surface energy of 18 endings of 9 low-index faces that aren't polar, each in its smallest cell, at chemical potentials midway between those of the film's equilibria with its two neighbouring solids. In rev-vdW-DF2's tests of this slab with Cl, CO and an adatom, a finer k-mesh than the energies' moved an energy of adsorption by up to 0.02 eV (2.5%), a wider cell (where the site was the same) by 0.009 eV (1.1%), and more held layers by 0.01 eV (1.2%), where the percentages are of those energies' mean size.", "method": "Plane-wave PAW DFT in our DFT code. rev-vdW-DF2 made the structures and vibrations, from starts that learned potentials proposed, and r²SCAN+rVV10, optB88-vdW and RPBE are single points on those structures. optB88-vdW is close kin to rev-vdW-DF2, so their agreement shows little. RPBE has no dispersion, so it binds large fragments too weakly, to the slab and to each other. A star marks what is adsorbed. Energies are electronic, with no zero-point energy unless they say so. PET-MAD ran with D3 dispersion. The slab is Ni36Si72, with its lowest 54 atoms held, in a cell of 1.15 nm² by 32.5 Å, with a dipole correction. Its k-mesh is 2×2 shifted for structures and 3×3 shifted for energies, which are extrapolated from a Gaussian smearing of 0.2 eV. Each energy had a search for lower electronic states. rev-vdW-DF2's also tested for a magnet, and the other methods have spin only where it found one. In a bond or a structure the slab's atoms are marked (s) and the layer's (l), and z is from the slab's highest atom under the layer alone. Atoms count as bonded within 1.22 times the sum of their covalent radii plus 0.1 Å, and hollows of different stacking aren't told apart. Wavenumbers are with the slab held still, so by the reduced mass the stretch of a bond to one of its atoms is too low, by up to about half where that atom is much the lighter. The layer is held still too, so the stretch of a heavy atom's bond to one of its light atoms can be several times too low. The layer's copies are spectators, and whatever the equation names is added to them. Every structure has that same count, which stay whole on the slab but are arranged anew, and its energy is taken against the layer alone, as its own search arranged it, which needn't be the lowest way. What is added can squeeze the spectators into the rest of a small cell, which can cost more than on a wide face at this coverage. Only a metal atom that is added, bare or in a complex, may bond to spectators, and not if one of its ligands is their like. Any other bond to one counts as another species, and so as another step. Whether such a layer would form, or last at a process's temperature, isn't tested here. Each reactant and product is at its lowest found, in a cell of its own with the whole layer. But Ni(CH2CHCH2)(Cp)* was sought by landing the free molecule, so a lower form may lie behind a barrier. A path may pass through such a form, and the values still count from the given one.", "the_layer_alone_in_rev-vdW-DF2": {"copies_by_their_bonds": {"C to 1 Si": 4, "C to 1 Si (×3)": 2}, "it_rebuilds_the_face": "It moves atoms of the slab by up to about 0.9 Å."}, "search": "The learned potential PET-MAD began 18 scans and 40 guesses with the bonds half made, tried tops in 64 further arrangements of the spectators, and refined the lowest. DFT tried 2 of its lowest paths, and a lower one may exist. Moves between sites, of the spectators too, are taken to be faster than the step.", "known_errors": ["Against 15 barriers of small molecules on Ru, Rh, Ir and NiAl, derived from measurements (three are those of functionals that match molecular beams, one of them RPBE), the mean absolute error was 0.41 eV (46% of the mean size) in rev-vdW-DF2, 0.50 (55%) in r²SCAN+rVV10, 0.35 (39%) in optB88-vdW and 0.16 (18%) in RPBE. On average rev-vdW-DF2 put the 7 from the gas 0.56 eV (77%) too low, the 5 splittings on the surface 0.29 eV (31%) too low and the 3 recombinations 0.28 eV (22%) too high. In rev-vdW-DF2, 29 differences between them of over 0.2 eV (0.87 on average) were 58% off, and 86% had the right sign. So rev-vdW-DF2 missed our pass mark (0.2 eV and 25%, with differences under 50% off and 85% right in sign). RPBE met it. Trends between faces are barely tested. No measured case had a halogen, a precursor or a large ligand, or was on Mo or a silicide.", "In all 26 whole reactions that were checked against tabulated enthalpies (of metal halides, carbonyls and RuO₄), all four methods put the way from the gaseous precursor to the film too far uphill, by a mean 1.6 to 1.9 eV a molecule (47% to 57% of the mean size). Their spread doesn't show this error, and how it's shared among the steps is unknown.", "That check is of clean faces. Among spectators only two values were checked, water's binding among O on Ru and CO's barrier to burning among O on Rh (with 0.44 of a layer, against the measured 0.5), and the mean absolute error was 0.18 eV (20% of the mean size) in rev-vdW-DF2, 0.33 (37%) in r²SCAN+rVV10, 0.18 (21%) in optB88-vdW and 0.27 (30%) in RPBE. These are too few for a pass.", "A lower arrangement may exist. A fragment that is no step's reactant has seldom had such a start.", "Of 161 random states and tops on covered faces, a search twice as long from another seed found one lower by over 0.1 eV for 29 (18%), by 1.12 eV at most, and only a higher one for 25. It found one for 1 of the 2 that had none.", "In 14 random cases with no spin in the narrower cells, VASP's r²SCAN+rVV10 gave the saddles' heights over their two ends within 0.008 eV of this program's on average (1.0% of their mean size), and 0.04 eV at worst."], "outcome": "The top is a saddle that was converged on DFT's forces, with a negative curvature along its mode. DFT relaxations from its two sides gave the structures before and after it. Those could stop at 0.05 eV/Å, so either may be a shelf and no true minimum.", "top_above_the_reactants_eV": {"covered": {"optB88-vdW": 2.6, "RPBE": 3.5}}, "top_above_the_free_molecule_eV": {"covered": {"r²SCAN+rVV10": 1.83, "optB88-vdW": 1.8, "RPBE": 3.95, "signs": "agree"}}, "rates": {"about": "By transition-state theory, at kT/h over the highest in free energy of the top and the two sides, with no tunnelling, diffusion or count of equivalent paths. Where two fragments meet, a constant is per site, and is to be multiplied by both coverages. The adsorbate's atoms vibrate harmonically on a rigid slab, with imaginary modes and those under 50 cm⁻¹ raised to that, which understates the entropy of what is loosely bound. They leave out the layer's own vibrations and the entropy of its arrangements. The products apart have no energy here, so no rise to them is counted.", "°C": [200, 300, 400], "forward": {"rev-vdW-DF2_zero_point_change_to_the_top_eV": -0.18, "rev-vdW-DF2_prefactor_over_the_top_at_300_°C_per_s": "1.5e+11", "log10_rate_constant_per_s": {"rev-vdW-DF2": [-13.3, -9.0, -6.0], "r²SCAN+rVV10": [-13.3, -9.0, -6.0], "optB88-vdW": [-14.6, -10.1, -6.9], "RPBE": [-24.2, -18.0, -13.7], "range": [10.9, 9.0, 7.7], "range_without_RPBE": [1.3, 1.1, 0.9]}}, "from_the_gas": {"about": "Of an ideal gas that is trapped at every collision, and then either leaves or takes this step, on 15 sites a nm². It assumes a free way to where the path begins, which may be a ready hole in the layer, so the real chance may be orders of magnitude lower.", "collisions_per_site_and_s_at_10_Pa": [6300.0, 5700.0, 5300.0], "log10_chance_per_collision_if_the_way_in_is_free": {"rev-vdW-DF2": [-24.8, -21.4, -19.0], "r²SCAN+rVV10": [-24.0, -20.7, -18.4], "optB88-vdW": [-23.7, -20.5, -18.2], "RPBE": [-46.7, -39.4, -34.3], "range": [23.0, 18.9, 16.1], "range_without_RPBE": [1.1, 0.9, 0.8]}}}, "in_rev-vdW-DF2": {"apart": {"Ni(CH2CHCH2)(Cp)*": "it lies clear of the slab", "H*": "H to 1 Si"}, "along_the_path": {"before": {"eV_against_the_top_on_the_structures_mesh": -1.51, "parting_C5–H6_Å": 1.09, "bonded": "C to 1 Si"}, "top": {"eV_against_the_top_on_the_structures_mesh": 0.0, "parting_C5–H6_Å": 1.8, "bonded": "H to 1 Ni; C to 1 Si"}, "after": {"eV_against_the_top_on_the_structures_mesh": -0.37, "parting_C5–H6_Å": 2.91, "bonded": "H to 1 Ni and 1 Si; C to 1 Si"}}, "at_the_top": {"bonds_to_the_slab_Å": {"H6–Ni(s)": [1.67], "C7–Si(s)": [1.96]}, "own_bonds_Å": {"Ni1–C2": 1.92, "Ni1–C5": 1.83, "C2–C5": 1.42, "C5–C7": 1.48, "Ni1–C10": 2.13, "Ni1–C12": 2.13, "C10–C12": 1.44, "Ni1–C14": 2.14, "C12–C14": 1.42, "Ni1–C16": 2.11, "C14–C16": 1.43, "Ni1–C18": 2.14, "C10–C18": 1.42, "C16–C18": 1.43}, "bader_charge_e": -0.78, "bader_charges_e": {"Ni1": 0.55, "C2": -0.14, "C5": -0.24, "C7": -0.56, "C10": -0.11, "C12": -0.12, "C14": -0.1, "C16": -0.11, "C18": -0.1}, "work_function_eV": {"the_layer_alone": 3.99, "with_it": 4.13}, "wavenumbers_cm-1": "726i 37 67 79 100 123 128 184 233 255 269 308 326 396 503 558 569 576 671 708 734 759 768 789 801 814 826 862 867 907 939 941 983 993 1002 1038 1040 1064 1114 1132 1239 1309 1331 1335 1376 1399 1423 1431 2927 2952 2986 3090 3125 3139 3146 3154 3170", "to_the_nearest_spectators_Å": ["H9–H(l) 1.85", "H3–H(l) 1.91", "H3–H(l) 1.95"]}}, "notes": ["Ni(CH2CHCH2)(Cp)* is bound differently on the clean face (Ni to 1 Si; C to 1 Si), so the two faces' values are of unlike states.", "The clean face's top is no saddle.", "The two faces' tops are bound in unlike ways, so their difference includes a change of path.", "In RPBE the reactant lies above the free molecule at this structure, so barriers and rates from that state mean little there."], "doubts": ["Some of these results are doubtful; see the notes after them."], "notes_on_the_results": {"doubts": ["Ni(CH2CHCH2)(Cp)*, with the layer, moves an atom of the slab by about 1.09 Å, so it doesn't simply lie on the face as that was cut.", "H*, with the layer, moves an atom of the slab by about 1.35 Å, so it doesn't simply lie on the face as that was cut.", "The top, with the layer, moves an atom of the slab by about 1.17 Å, so it doesn't simply lie on the face as that was cut."]}, "run_times": ["a search for a fragment's layers with the learned potential PET-MAD (196 atoms): 9,263 s on 16 vCPUs (AMD EPYC).", "anneals by molecular dynamics, and relaxations with a learned potential, and not DFT (156 atoms): 119 s on one shared H100.", "relaxations with a learned potential, and not DFT (156 atoms): 1 s on one shared H100.", "rev-vdW-DF2 relaxation of a slab in our DFT code, 5 runs (156 atoms): 128 to 388 s each on 16 vCPUs (AMD EPYC).", "rev-vdW-DF2 single point on a slab in our DFT code, with a search for lower electronic states, 4 runs (156 to 175 atoms): 42 to 990 s each on 16 vCPUs (AMD EPYC, Intel Xeon).", "a search for a fragment's poses with the learned potential PET-MAD (127 atoms): 819 s on 16 vCPUs (AMD EPYC).", "a search for a step's saddles with the learned potential PET-MAD, 2 runs (127 to 175 atoms): 3,386 to 4,980 s each on 16 vCPUs (AMD EPYC).", "a search for a fragment's poses among spectators with the learned potential PET-MAD (175 atoms): 4,432 s on 16 vCPUs (Intel Xeon).", "rev-vdW-DF2 search for a saddle and its ends in our DFT code, with the learned potential PET-MAD choosing the steps (175 atoms): 4,378 s on 16 vCPUs (Intel Xeon).", "r²SCAN+rVV10 single point on a slab in our DFT code, with a search for lower electronic states, 2 runs (156 to 175 atoms): 426 to 789 s each on 16 vCPUs (Intel Xeon).", "optB88-vdW single point on a slab in our DFT code, with a search for lower electronic states, 2 runs (156 to 175 atoms): 112 to 157 s each on 16 vCPUs (Intel Xeon).", "RPBE single point on a slab in our DFT code, with a search for lower electronic states, 2 runs (156 to 175 atoms): 71 to 109 s each on 16 vCPUs (AMD EPYC, Intel Xeon).", "rev-vdW-DF2 force constants of an adsorbate by finite differences in our DFT code, 4 runs (175 atoms): 568 to 2,645 s each on 16 vCPUs (AMD EPYC, Intel Xeon)."]}